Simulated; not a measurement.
{"formula": "Li2PbCeSe4", "space_group": "P2/m", "property": "effective masses", "method": {"name": "r²SCAN without spin–orbit coupling or phonons, as the bare bands' conductivity masses, averaged over each edge's carriers at 300 K", "program": "The DFT code and BoltzTraP2 26.3.1"}, "notes": ["A carrier's mass is the harmonic mean over directions.", "The distance to the next band is the least at one k-point, among the states within 0.1 eV of the edge.", "Spin–orbit coupling on its heavy atoms can change the masses markedly.", "Values are capped at 50 mₑ. A heavier mass is only rough, and the interpolation's noise can make it far too light.", "Coordinates of k are in the reciprocal axes of the conventional cell.", "The remaining notes are on the crystal's structure and ground state.", "r²SCAN leaves the 4f electron of trivalent Ce at the Fermi level, which can make an insulator a metal. A partly filled 4f shell has several states in r²SCAN, and a calculation can end in one that is up to 0.1 eV per atom above the lowest.", "The ground state's two gaps alone don't show whether spin–orbit coupling has inverted the bands.", "Without spin–orbit coupling, the gap in r²SCAN of a compound of Pb, Bi or Po can be far wider than the real one, as it is in PbTe and Bi₂Te₃.", "With spin–orbit coupling a gap in r²SCAN is usually too narrow, unless the bands are inverted, so it needn't be nearer the real one than the gap without."], "caution": "Some of these results are doubtful; see the notes after them.", "structure": {"cell": {"a": 6.895, "b": 4.188, "c": 7.345, "beta": 110.41}, "sites": [["Li", "1a", 0, 0, 0], ["Li", "1f", 0, 0.5, 0.5], ["Pb", "1e", 0.5, 0.5, 0], ["Ce", "1g", 0.5, 0, 0.5], ["Se", "2m", 0.2414, 0, 0.7249], ["Se", "2n", 0.2437, 0.5, 0.2601]], "relaxed_in": "r²SCAN", "starting_structure": "a calculated one from the Alexandria database"}, "values": {"electron_mass_mₑ": 20, "electron_masses_by_direction_mₑ": {"along b": 6.9, "along [101]": "over 50", "at 4° from [10−1]": "over 50"}, "electron_density_of_states_mass_mₑ": 28, "effective_density_of_conduction_states_at_300_K_per_cm3": 3.7e+21, "conduction_bottom_at": "zone-boundary point k = (0.5, 0.5, −0.5)", "distance_to_the_next_conduction_band_eV": 0.0, "hole_mass_mₑ": 0.87, "hole_masses_by_direction_mₑ": {"at 18° from the normal to the ab plane": 0.49, "along b": 0.87, "at 18° from a": 4.4}, "hole_density_of_states_mass_mₑ": 2.3, "effective_density_of_valence_states_at_300_K_per_cm3": 8.9e+19, "valence_top_at": "near k = (0, 0.11, 0.5)", "distance_to_the_next_valence_band_eV": 0.7}, "ground_state": {"method": "r²SCAN", "program": "dft", "energy_above_hull_meV_per_atom": 50, "magnetic_order": "none"}, "notes_on_the_results": {"notes": ["Electrons, whose edge lies at the zone-boundary point k = (0.5, 0.5, −0.5): 6.86 mₑ along b, 250 along [101] and over 920 at 4° from [10−1], with a harmonic mean of 19.9. Their density-of-states mass, with all bands and valleys, is 27.8 mₑ. At the edge's own wavevector, the next band lies 0.02 eV higher. Among the states within 0.1 eV of the edge, that vertical distance falls to zero.", "HSE06 puts the conduction bottom at zone-boundary point k = (0.5, 0.5, 0), so the electrons' masses may differ from these.", "The gap of these bands, 0.27 eV, is well under HSE06's with spin–orbit coupling, 0.78, so their edges may be other states than the real ones, or have other shapes.", "The conduction band may be cerium's 4f, which r²SCAN misplaces.", "A check of the slopes at some points suggests that the interpolation makes the electrons about 9% too heavy.", "The remaining notes are on the crystal's structure and ground state.", "Its Ce comes out tetravalent, with no moment, which is doubtful in a compound without N, O, F or Cl: in our tests Ce was trivalent in all 30 such compounds that had a gap and a measured structure, though most of their formulas ask for that. So the real crystal, if it exists, may have moments on Ce, and then a narrower gap or none, whatever the method's usual error."], "on_the_method": {"known_error": "We have no test on bands as narrow as its electrons', whose masses depend strongly on the functional, and whose real carriers often hop as small polarons."}}, "run_times": {"this_property": ["r²SCAN single point with band energies, 2 runs (8 atoms, 120 k-points): 11 s (bands at 1 k-point) and 19 s (bands at 78 k-points) on 4 vCPUs (Intel Xeon).", "r²SCAN single point with band energies, 4 runs (8 atoms, 120 k-points): from 8 s to 16 s (both of those: bands at 320 k-points) on 16 vCPUs, summing to 47 s.", "BoltzTraP2, band interpolation and Boltzmann transport (8 atoms, 8 bands, 600 irreducible k-points): 8 s on 4 vCPUs (Intel Xeon).", "Together these used 15 vCPU-minutes."]}}